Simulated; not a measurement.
{"formula": "NaZnF3", "space_group": "Cmcm", "property": "phonon spectrum", "method": {"name": "harmonic phonons by finite displacements in r²SCAN", "program": "The DFT code for the forces and phonopy 4.13 for the interpolation, with our own scripts for the force constants and sums", "known_error": "In our tests of r²SCAN on insulators without moments, the highest optical frequency at Γ, without any longitudinal shift, was typically 1.3% from the measured one (91 crystals) and the entropy at 298 K 1.2% (62), with nine in ten within about 6 and 4%, but one soft polar mode was 30% too low."}, "notes": ["The force constants are from frozen waves at 12 distinct wavevectors, on a superlattice that is at least 12 Å across.", "The LO–TO splitting is from Born charges and ε∞ found by perturbation theory with r²SCAN.", "The optical frequencies at Γ are without the shift of the longitudinal modes.", "The sums over the modes are given whether or not the crystal survives to each temperature, and leave out anharmonicity and thermal expansion.", "An instability between the calculated wavevectors could be missed, as could a weak one to a uniform strain.", "The Debye temperature is that of a Debye spectrum with the same mean frequency, and can lie far from the usual one, which rests on the sound waves.", "The dispersion's lines are in the reciprocal axes of the conventional cell, and run from Γ up to the wave that doubles the primitive cell. A point with * is interpolated, which is least sure for the lowest branches, and can make a real mode imaginary. At ζ = 0 the longitudinal modes have their shift for that direction.", "Wavevectors q are in the reciprocal axes of the conventional cell. After ≡ comes the shortest equivalent one.", "The remaining notes are on the crystal's structure and ground state.", "The gap of a halide in r²SCAN is typically 25 to 35% too narrow, by our tests."], "structure": {"cell": {"a": 3.034, "b": 10.03, "c": 7.408}, "sites": [["Na", "4c", 0, 0.2541, 0.25], ["Zn", "4a", 0, 0, 0], ["F", "4c", 0, 0.9229, 0.25], ["F", "8f", 0, 0.3697, 0.5598]], "relaxed_in": "r²SCAN", "starting_structure": "a calculated one from the Materials Cloud three-dimensional crystals database, as copied in the data set Massive Atomic Diversity"}, "values": {"has_imaginary_modes": false, "highest_frequency_cm-1": 508, "optical_frequencies_at_gamma_cm-1": [71, 104, 128, 134, 145, 152, 170, 186, 195, 196, 217, 221, 221, 228, 228, 244, 282, 286, 296, 300, 301, 322, 334, 367, 391, 430, 472], "highest_longitudinal_frequency_at_gamma_cm-1": 508, "frequencies_at_zone_boundary_cm-1": {"q = (1, 0, 0) ≡ (0, 1, 0)": [47, 72, 81, 91, 116, 118, 123, 123, 133, 166, 168, 171, 204, 213, 216, 219, 226, 231, 234, 275, 294, 304, 311, 327, 334, 365, 414, 432, 435, 465], "q = (0, 0, 1/2)": [48, 48, 60, 60, 118, 118, 132, 132, 159, 159, 209, 209, 217, 217, 225, 225, 238, 238, 279, 279, 287, 287, 293, 293, 336, 336, 381, 381, 493, 493], "q = (1, 0, 1/2) ≡ (0, 1, 1/2)": [76, 76, 90, 90, 99, 99, 126, 126, 159, 159, 168, 168, 210, 210, 216, 216, 226, 226, 286, 286, 300, 300, 304, 304, 337, 337, 406, 406, 471, 471], "q = (1/2, 1/2, 0)": [95, 111, 119, 119, 141, 147, 152, 171, 178, 185, 209, 223, 226, 228, 228, 243, 262, 264, 268, 278, 294, 305, 311, 324, 351, 363, 385, 398, 422, 457], "q = (1/2, 1/2, 1/2)": [109, 109, 129, 129, 133, 133, 151, 151, 187, 187, 219, 219, 225, 225, 245, 245, 264, 264, 272, 272, 303, 303, 329, 329, 339, 339, 375, 375, 454, 454]}, "dispersion_cm-1": {"(ζ, 0, 0)": {"ζ = 0": [0, 0, 0, 71, 104, 128, 136, 145, 152, 170, 186, 195, 196, 217, 221, 221, 228, 244, 261, 282, 286, 296, 301, 322, 334, 367, 391, 430, 457, 472], "ζ = 1/2": [96, 113, 117, 118, 142, 146, 155, 168, 174, 186, 214, 218, 225, 228, 237, 250, 255, 256, 268, 280, 293, 302, 312, 328, 359, 361, 374, 403, 422, 458], "ζ = 1": [47, 72, 81, 91, 116, 118, 123, 123, 133, 166, 168, 171, 204, 213, 216, 219, 226, 231, 234, 275, 294, 304, 311, 327, 334, 365, 414, 432, 435, 465]}, "(0, ζ, 0)": {"ζ = 0": [0, 0, 0, 71, 104, 128, 134, 145, 152, 170, 189, 195, 196, 217, 221, 228, 228, 244, 262, 285, 286, 296, 300, 301, 334, 360, 391, 430, 448, 472], "ζ = 1/2": [35, 46, 76, 76, 99, 128, 130, 131, 140, 165, 173, 184, 210, 212, 214, 227, 231, 234, 250, 285, 290, 293, 306, 308, 352, 353, 402, 431, 443, 469], "ζ = 1": [47, 72, 81, 91, 116, 118, 123, 123, 133, 166, 168, 171, 204, 213, 216, 219, 226, 231, 234, 275, 294, 304, 311, 327, 334, 365, 414, 432, 435, 465]}, "(0, 0, ζ)": {"ζ = 0": [0, 0, 0, 71, 115, 128, 134, 152, 156, 170, 186, 196, 217, 221, 221, 228, 228, 244, 263, 282, 286, 296, 300, 322, 334, 336, 367, 391, 472, 508], "ζ = 1/4*": [25, 27, 64, 64, 95, 129, 134, 149, 154, 170, 191, 207, 217, 219, 220, 227, 232, 242, 267, 281, 288, 291, 298, 308, 336, 336, 372, 389, 479, 504], "ζ = 1/2": [48, 48, 60, 60, 118, 118, 132, 132, 159, 159, 209, 209, 217, 217, 225, 225, 238, 238, 279, 279, 287, 287, 293, 293, 336, 336, 381, 381, 493, 493]}}, "density_of_states": {"bin_width_cm-1": 40, "percent_of_modes": [0, 3, 10, 14, 9, 16, 13, 12, 7, 7, 2, 5, 0]}, "mean_frequency_cm-1": 241, "mean_frequency_by_element_cm-1": {"Na": 185, "Zn": 192, "F": 276}, "debye_temperature_of_the_mean_frequency_K": 463, "widest_gap_cm-1": 0, "zero_point_energy_meV_per_atom": 44.8, "vibrational_free_energy_meV_per_atom": {"50 K": 45, "100 K": 43, "200 K": 30, "298 K": 8, "600 K": -99, "1000 K": -300}, "vibrational_entropy_J_per_K_mol_atoms": {"50 K": 1.5, "100 K": 6.5, "200 K": 17.2, "298 K": 25.5, "600 K": 41.7, "1000 K": 54.2}, "isochoric_heat_capacity_J_per_K_mol_atoms": {"50 K": 3.8, "100 K": 11.2, "200 K": 19.2, "298 K": 22.0, "600 K": 24.1, "1000 K": 24.6}, "isochoric_specific_heat_at_298_K_J_per_g_K": 0.756, "mean_on_site_force_constant_N_per_m": {"Na": 53, "Zn": 183, "F": 97}, "rms_displacement_along_one_axis_at_298_K_Å": {"Na": 0.125, "Zn": 0.089, "F": 0.104}, "rms_displacement_along_one_axis_at_0_K_Å": {"Na": 0.068, "Zn": 0.043, "F": 0.062}, "rms_displacement_by_axis_at_298_K_Å": {"Na": {"a": 0.106, "b": 0.113, "c": 0.151}, "Zn": {"a": 0.083, "b": 0.095, "c": 0.089}, "F": {"a": 0.101, "b": 0.105, "c": 0.107}}}, "ground_state": {"method": "r²SCAN", "program": "dft", "energy_above_hull_meV_per_atom": 13, "magnetic_order": "none"}, "notes_on_the_results": {"notes": ["The zone's boundary is listed only where a wave doubles the cell. The softest mode there has 49% of its kinetic energy on Zn and 42% on F, and moves the atoms mostly along c.", "The spectrum has no gap wider than 6 cm⁻¹.", "The remaining notes are on the crystal's structure and ground state.", "The crystal lies 13 meV per atom above another structure of this formula, a measured one (COD 1546378) in space group Pnma."]}, "run_times": {"this_property": ["r²SCAN single point, 48 runs: from 7 s (10 atoms, 96 k-points) to 24 s (20 atoms, 48 k-points) on 4 vCPUs, summing to 13 min.", "r²SCAN single point, 50 runs (40 atoms, 24 k-points): 10 to 42 s each on 16 vCPUs, summing to 13 min.", "r²SCAN DFPT permittivity and Born charges with their ground state (10 atoms, 96 k-points, further k-points of its own for the field's response): 9 s on 16 vCPUs (AMD EPYC).", "phonopy, phonon spectrum and thermal properties from given force constants (10 atoms): 3 s on 4 vCPUs (Intel Xeon).", "phonopy, phonon density of states from given force constants (10 atoms): 3 s on 4 vCPUs (Intel Xeon).", "phonopy, phonon dispersion from given force constants (10 atoms): 3 s on 4 vCPUs (Intel Xeon).", "Together these used 4.4 vCPU-hours."]}}